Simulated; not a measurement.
{"series": "H₂ splitting across the bonds of amorphous Hf₂Si₂O₅N₂", "what_changes": "the bond", "about": "These values are gathered from the members' own records, and the series may have further members that aren't given here. A pair of members is compared in the methods that have both. The methods disagree on it if two put it in opposite orders, each by more than any stated margin, and it's otherwise too close to tell if one is within that margin. Signs are counted likewise. A percentage is null where the mean size is within the margin. Agreement between methods doesn't show that they're right.", "quantities": [{"quantity": "the lowest top over the free gas, in eV", "methods_and_checks": ["Plane-wave PAW DFT in VASP 6.6.1, at Γ, in periodic amorphous cells with no surface, which a learned potential quenched or annealed and DFT relaxed. The learned potential PET-MAD searched the bonds, and r²SCAN+rVV10 repeated a few. The other methods are single points at its structures. A molecule H–Y splits across a bond M–X, to give M–Y and X–H. It reacts, with no second one to help it, and energies have no zero-point term. A top is a path's highest saddle, and its barrier counts from the lowest minimum found before it, inside the film. A lowest value is among the few bonds that DFT repeated, and a typical one is a mean over about three near the potential's median. Energies over the free gas include the strain of making room in a cell of fixed volume, which a surface would spare, and which can outweigh the bonds' own energies in a dense film or for a large molecule. At a metal, Y usually ends among several cations, of which M is only one and needn't be the nearest, so a film's different bonds can give much the same products. In a silicate X may have no second Si, so that the reaction there cuts no bridge between two Si. These reactions missed our thin check against measurements: the lowest energies of reaction were about 1.1 eV (530%) too low, the measured ones lay between our lowest and typical ones, and one of three orders was wrong. In small molecules all four functionals put such tops about 0.2 eV (15%) under CCSD(T)'s, so their agreement doesn't bound the error. A typical value is also unsure by about 0.2 eV (11 to 27%), from the choice of bonds. In films with a metal, a harder search moved values by up to 0.4 eV (about half their size), and a large molecule's typical ones by far more."], "members": [{"member": "Hf–N", "note": "Of the 6 bonds studied, the molecule gives products that would hardly last at 1. M and X stay bonded.", "r²SCAN+rVV10": 0.49, "r²SCAN": 0.61, "rev-vdW-DF2": 0.57, "PBE0-D3(BJ)": 0.44}, {"member": "Hf–O", "note": "M and X stay bonded. The path's own end is only 0.13 eV under its top, so the way on to the products' lowest form may pass higher.", "r²SCAN+rVV10": 0.68, "r²SCAN": 0.82, "rev-vdW-DF2": 0.78, "PBE0-D3(BJ)": 0.68}, {"member": "Si–N", "note": "M and X stay bonded. The path's stretches weren't all joined by saddles' own descents, so it may have a further hump. The path's own end is only 0.09 eV under its top, so the way on to the products' lowest form may pass higher.", "r²SCAN+rVV10": 1.34, "r²SCAN": 1.48, "rev-vdW-DF2": 1.4, "PBE0-D3(BJ)": 1.24}, {"member": "Si–O", "note": "M and X stay bonded. The path's stretches weren't all joined by saddles' own descents, so it may have a further hump.", "r²SCAN+rVV10": 1.26, "r²SCAN": 1.43, "rev-vdW-DF2": 1.17, "PBE0-D3(BJ)": 1.23}], "agreement": {"margin": 0.1, "all methods": {"on_each_member's_sign": {"agree": 4, "disagree": 0}, "on_each_pair's_order": {"agree": 5, "disagree": 0, "too_close_to_tell": 1}}, "r²SCAN against r²SCAN+rVV10": {"on_each_member's_sign": {"agree": 4, "disagree": 0}, "on_each_pair's_order": {"agree": 5, "disagree": 0, "too_close_to_tell": 1}, "mean_difference": 0.142, "mean_absolute_difference_as_percent_of_the_mean_size": 15.1, "mean_absolute_difference_in_changes_between_members_as_percent_of_their_mean_size": 4.8}, "rev-vdW-DF2 against r²SCAN+rVV10": {"on_each_member's_sign": {"agree": 4, "disagree": 0}, "on_each_pair's_order": {"agree": 5, "disagree": 0, "too_close_to_tell": 1}, "mean_difference": 0.0375, "mean_absolute_difference_as_percent_of_the_mean_size": 8.8, "mean_absolute_difference_in_changes_between_members_as_percent_of_their_mean_size": 18.8}, "PBE0-D3(BJ) against r²SCAN+rVV10": {"on_each_member's_sign": {"agree": 4, "disagree": 0}, "on_each_pair's_order": {"agree": 5, "disagree": 0, "too_close_to_tell": 1}, "mean_difference": -0.045, "mean_absolute_difference_as_percent_of_the_mean_size": 4.8, "mean_absolute_difference_in_changes_between_members_as_percent_of_their_mean_size": 10.2}}}, {"quantity": "the barrier at the bond with the lowest top, in eV", "methods_and_checks": ["Plane-wave PAW DFT in VASP 6.6.1, at Γ, in periodic amorphous cells with no surface, which a learned potential quenched or annealed and DFT relaxed. The learned potential PET-MAD searched the bonds, and r²SCAN+rVV10 repeated a few. The other methods are single points at its structures. A molecule H–Y splits across a bond M–X, to give M–Y and X–H. It reacts, with no second one to help it, and energies have no zero-point term. A top is a path's highest saddle, and its barrier counts from the lowest minimum found before it, inside the film. A lowest value is among the few bonds that DFT repeated, and a typical one is a mean over about three near the potential's median. Energies over the free gas include the strain of making room in a cell of fixed volume, which a surface would spare, and which can outweigh the bonds' own energies in a dense film or for a large molecule. At a metal, Y usually ends among several cations, of which M is only one and needn't be the nearest, so a film's different bonds can give much the same products. In a silicate X may have no second Si, so that the reaction there cuts no bridge between two Si. These reactions missed our thin check against measurements: the lowest energies of reaction were about 1.1 eV (530%) too low, the measured ones lay between our lowest and typical ones, and one of three orders was wrong. In small molecules all four functionals put such tops about 0.2 eV (15%) under CCSD(T)'s, so their agreement doesn't bound the error. A typical value is also unsure by about 0.2 eV (11 to 27%), from the choice of bonds. In films with a metal, a harder search moved values by up to 0.4 eV (about half their size), and a large molecule's typical ones by far more."], "members": [{"member": "Hf–N", "note": "Of the 6 bonds studied, the molecule gives products that would hardly last at 1. M and X stay bonded.", "r²SCAN+rVV10": 0.42, "r²SCAN": 0.42, "rev-vdW-DF2": 0.43, "PBE0-D3(BJ)": 0.42}, {"member": "Hf–O", "note": "M and X stay bonded. The path's own end is only 0.13 eV under its top, so the way on to the products' lowest form may pass higher.", "r²SCAN+rVV10": 0.91, "r²SCAN": 0.93, "rev-vdW-DF2": 0.94, "PBE0-D3(BJ)": 0.93}, {"member": "Si–N", "note": "M and X stay bonded. The path's stretches weren't all joined by saddles' own descents, so it may have a further hump. The path's own end is only 0.09 eV under its top, so the way on to the products' lowest form may pass higher.", "r²SCAN+rVV10": 1.27, "r²SCAN": 1.28, "rev-vdW-DF2": 1.26, "PBE0-D3(BJ)": 1.22}, {"member": "Si–O", "note": "M and X stay bonded. The path's stretches weren't all joined by saddles' own descents, so it may have a further hump.", "r²SCAN+rVV10": 0.79, "r²SCAN": 0.83, "rev-vdW-DF2": 0.65, "PBE0-D3(BJ)": 0.82}], "agreement": {"margin": 0.1, "all methods": {"on_each_member's_sign": {"agree": 4, "disagree": 0}, "on_each_pair's_order": {"agree": 5, "disagree": 0, "too_close_to_tell": 1}}, "r²SCAN against r²SCAN+rVV10": {"on_each_member's_sign": {"agree": 4, "disagree": 0}, "on_each_pair's_order": {"agree": 5, "disagree": 0, "too_close_to_tell": 1}, "mean_difference": 0.0175, "mean_absolute_difference_as_percent_of_the_mean_size": 2.1, "mean_absolute_difference_in_changes_between_members_as_percent_of_their_mean_size": 4.9}, "rev-vdW-DF2 against r²SCAN+rVV10": {"on_each_member's_sign": {"agree": 4, "disagree": 0}, "on_each_pair's_order": {"agree": 6, "disagree": 0}, "mean_difference": -0.0275, "mean_absolute_difference_as_percent_of_the_mean_size": 5.6, "mean_absolute_difference_in_changes_between_members_as_percent_of_their_mean_size": 19.9}, "PBE0-D3(BJ) against r²SCAN+rVV10": {"on_each_member's_sign": {"agree": 4, "disagree": 0}, "on_each_pair's_order": {"agree": 6, "disagree": 0}, "mean_difference": 0.0, "mean_absolute_difference_as_percent_of_the_mean_size": 2.9, "mean_absolute_difference_in_changes_between_members_as_percent_of_their_mean_size": 9.7}}}, {"quantity": "the lowest energy of reaction, in eV", "methods_and_checks": ["Plane-wave PAW DFT in VASP 6.6.1, at Γ, in periodic amorphous cells with no surface, which a learned potential quenched or annealed and DFT relaxed. The learned potential PET-MAD searched the bonds, and r²SCAN+rVV10 repeated a few. The other methods are single points at its structures. A molecule H–Y splits across a bond M–X, to give M–Y and X–H. It reacts, with no second one to help it, and energies have no zero-point term. A top is a path's highest saddle, and its barrier counts from the lowest minimum found before it, inside the film. A lowest value is among the few bonds that DFT repeated, and a typical one is a mean over about three near the potential's median. Energies over the free gas include the strain of making room in a cell of fixed volume, which a surface would spare, and which can outweigh the bonds' own energies in a dense film or for a large molecule. At a metal, Y usually ends among several cations, of which M is only one and needn't be the nearest, so a film's different bonds can give much the same products. In a silicate X may have no second Si, so that the reaction there cuts no bridge between two Si. These reactions missed our thin check against measurements: the lowest energies of reaction were about 1.1 eV (530%) too low, the measured ones lay between our lowest and typical ones, and one of three orders was wrong. In small molecules all four functionals put such tops about 0.2 eV (15%) under CCSD(T)'s, so their agreement doesn't bound the error. A typical value is also unsure by about 0.2 eV (11 to 27%), from the choice of bonds. In films with a metal, a harder search moved values by up to 0.4 eV (about half their size), and a large molecule's typical ones by far more."], "members": [{"member": "Hf–N", "note": "M and X stay bonded.", "r²SCAN+rVV10": -0.5, "r²SCAN": -0.39, "rev-vdW-DF2": -0.29, "PBE0-D3(BJ)": -0.71}, {"member": "Hf–O", "r²SCAN+rVV10": -0.28, "r²SCAN": -0.14, "rev-vdW-DF2": -0.21, "PBE0-D3(BJ)": -0.37}, {"member": "Si–N", "r²SCAN+rVV10": -1.25, "r²SCAN": -1.14, "rev-vdW-DF2": -1.08, "PBE0-D3(BJ)": -1.36}, {"member": "Si–O", "r²SCAN+rVV10": 0.04, "r²SCAN": 0.19, "rev-vdW-DF2": 0.02, "PBE0-D3(BJ)": 0.06}], "agreement": {"margin": 0.1, "all methods": {"on_each_member's_sign": {"agree": 3, "disagree": 0, "too_close_to_tell": 1}, "on_each_pair's_order": {"agree": 5, "disagree": 0, "too_close_to_tell": 1}}, "r²SCAN against r²SCAN+rVV10": {"on_each_member's_sign": {"agree": 3, "disagree": 0, "too_close_to_tell": 1}, "on_each_pair's_order": {"agree": 6, "disagree": 0}, "mean_difference": 0.128, "mean_absolute_difference_as_percent_of_the_mean_size": 24.6, "mean_absolute_difference_in_changes_between_members_as_percent_of_their_mean_size": 3.7}, "rev-vdW-DF2 against r²SCAN+rVV10": {"on_each_member's_sign": {"agree": 3, "disagree": 0, "too_close_to_tell": 1}, "on_each_pair's_order": {"agree": 5, "disagree": 0, "too_close_to_tell": 1}, "mean_difference": 0.107, "mean_absolute_difference_as_percent_of_the_mean_size": 22.7, "mean_absolute_difference_in_changes_between_members_as_percent_of_their_mean_size": 19.3}, "PBE0-D3(BJ) against r²SCAN+rVV10": {"on_each_member's_sign": {"agree": 3, "disagree": 0, "too_close_to_tell": 1}, "on_each_pair's_order": {"agree": 6, "disagree": 0}, "mean_difference": -0.0975, "mean_absolute_difference_as_percent_of_the_mean_size": 20.8, "mean_absolute_difference_in_changes_between_members_as_percent_of_their_mean_size": 17.4}}}, {"quantity": "a typical top over the free gas, in eV", "methods_and_checks": ["Plane-wave PAW DFT in VASP 6.6.1, at Γ, in periodic amorphous cells with no surface, which a learned potential quenched or annealed and DFT relaxed. The learned potential PET-MAD searched the bonds, and r²SCAN+rVV10 repeated a few. The other methods are single points at its structures. A molecule H–Y splits across a bond M–X, to give M–Y and X–H. It reacts, with no second one to help it, and energies have no zero-point term. A top is a path's highest saddle, and its barrier counts from the lowest minimum found before it, inside the film. A lowest value is among the few bonds that DFT repeated, and a typical one is a mean over about three near the potential's median. Energies over the free gas include the strain of making room in a cell of fixed volume, which a surface would spare, and which can outweigh the bonds' own energies in a dense film or for a large molecule. At a metal, Y usually ends among several cations, of which M is only one and needn't be the nearest, so a film's different bonds can give much the same products. In a silicate X may have no second Si, so that the reaction there cuts no bridge between two Si. These reactions missed our thin check against measurements: the lowest energies of reaction were about 1.1 eV (530%) too low, the measured ones lay between our lowest and typical ones, and one of three orders was wrong. In small molecules all four functionals put such tops about 0.2 eV (15%) under CCSD(T)'s, so their agreement doesn't bound the error. A typical value is also unsure by about 0.2 eV (11 to 27%), from the choice of bonds. In films with a metal, a harder search moved values by up to 0.4 eV (about half their size), and a large molecule's typical ones by far more."], "members": [{"member": "Hf–N", "note": "It's over 3 bonds. M and X stay bonded at 2 of them. A doubt at one of them: With the final settings the products lie 0.03 eV under the top, so they would hardly last, and this top doesn't count as the lowest. A doubt at one of them: The path's own end is only 0.15 eV under its top, so the way on to the products' lowest form may pass higher. A doubt at one of them: With the gas taken from the path's start, the film relaxes to a form 0.27 eV over its first, so energies over the bare film may be too high by as much, and the barrier off by as much.", "r²SCAN+rVV10": 2.03, "r²SCAN": 2.14, "rev-vdW-DF2": 2.12, "PBE0-D3(BJ)": 1.92}, {"member": "Hf–O", "note": "It's over 3 bonds. M and X stay bonded at 3 of them. A doubt at one of them: The path's own end is only 0.19 eV under its top, so the way on to the products' lowest form may pass higher.", "r²SCAN+rVV10": 2.03, "r²SCAN": 2.16, "rev-vdW-DF2": 2.06, "PBE0-D3(BJ)": 1.94}, {"member": "Si–N", "note": "It's over 3 bonds. The potential found a path of this reaction's own at only 15 of 24 random bonds. M and X stay bonded at 3 of them. A doubt at one of them: The path's own end is only 0.15 eV under its top, so the way on to the products' lowest form may pass higher.", "r²SCAN+rVV10": 2.65, "r²SCAN": 2.78, "rev-vdW-DF2": 2.58, "PBE0-D3(BJ)": 2.61}, {"member": "Si–O", "note": "It's over 3 bonds. M and X stay bonded at 2 of them. A doubt at one of them: The path's stretches weren't all joined by saddles' own descents, so it may have a further hump. ", "r²SCAN+rVV10": 2.58, "r²SCAN": 2.71, "rev-vdW-DF2": 2.59, "PBE0-D3(BJ)": 2.42}], "agreement": {"margin": 0.1, "all methods": {"on_each_member's_sign": {"agree": 4, "disagree": 0}, "on_each_pair's_order": {"agree": 4, "disagree": 0, "too_close_to_tell": 2}}, "r²SCAN against r²SCAN+rVV10": {"on_each_member's_sign": {"agree": 4, "disagree": 0}, "on_each_pair's_order": {"agree": 4, "disagree": 0, "too_close_to_tell": 2}, "mean_difference": 0.125, "mean_absolute_difference_as_percent_of_the_mean_size": 5.4, "mean_absolute_difference_in_changes_between_members_as_percent_of_their_mean_size": 2.5}, "rev-vdW-DF2 against r²SCAN+rVV10": {"on_each_member's_sign": {"agree": 4, "disagree": 0}, "on_each_pair's_order": {"agree": 4, "disagree": 0, "too_close_to_tell": 2}, "mean_difference": 0.015, "mean_absolute_difference_as_percent_of_the_mean_size": 2.2, "mean_absolute_difference_in_changes_between_members_as_percent_of_their_mean_size": 20.7}, "PBE0-D3(BJ) against r²SCAN+rVV10": {"on_each_member's_sign": {"agree": 4, "disagree": 0}, "on_each_pair's_order": {"agree": 4, "disagree": 0, "too_close_to_tell": 2}, "mean_difference": -0.1, "mean_absolute_difference_as_percent_of_the_mean_size": 4.3, "mean_absolute_difference_in_changes_between_members_as_percent_of_their_mean_size": 15.8}}}, {"quantity": "a typical barrier, in eV", "methods_and_checks": ["Plane-wave PAW DFT in VASP 6.6.1, at Γ, in periodic amorphous cells with no surface, which a learned potential quenched or annealed and DFT relaxed. The learned potential PET-MAD searched the bonds, and r²SCAN+rVV10 repeated a few. The other methods are single points at its structures. A molecule H–Y splits across a bond M–X, to give M–Y and X–H. It reacts, with no second one to help it, and energies have no zero-point term. A top is a path's highest saddle, and its barrier counts from the lowest minimum found before it, inside the film. A lowest value is among the few bonds that DFT repeated, and a typical one is a mean over about three near the potential's median. Energies over the free gas include the strain of making room in a cell of fixed volume, which a surface would spare, and which can outweigh the bonds' own energies in a dense film or for a large molecule. At a metal, Y usually ends among several cations, of which M is only one and needn't be the nearest, so a film's different bonds can give much the same products. In a silicate X may have no second Si, so that the reaction there cuts no bridge between two Si. These reactions missed our thin check against measurements: the lowest energies of reaction were about 1.1 eV (530%) too low, the measured ones lay between our lowest and typical ones, and one of three orders was wrong. In small molecules all four functionals put such tops about 0.2 eV (15%) under CCSD(T)'s, so their agreement doesn't bound the error. A typical value is also unsure by about 0.2 eV (11 to 27%), from the choice of bonds. In films with a metal, a harder search moved values by up to 0.4 eV (about half their size), and a large molecule's typical ones by far more."], "members": [{"member": "Hf–N", "note": "None is given at a metal, where it would mostly measure dragging a bound molecule from another cation to a crowded bond."}, {"member": "Hf–O", "note": "None is given at a metal, where it would mostly measure dragging a bound molecule from another cation to a crowded bond."}, {"member": "Si–N", "note": "It's over 3 bonds. The potential found a path of this reaction's own at only 15 of 24 random bonds. M and X stay bonded at 3 of them. A doubt at one of them: The path's own end is only 0.15 eV under its top, so the way on to the products' lowest form may pass higher.", "r²SCAN+rVV10": 2.52, "r²SCAN": 2.53, "rev-vdW-DF2": 2.42, "PBE0-D3(BJ)": 2.52}, {"member": "Si–O", "note": "It's over 3 bonds. M and X stay bonded at 2 of them. A doubt at one of them: The path's stretches weren't all joined by saddles' own descents, so it may have a further hump. ", "r²SCAN+rVV10": 2.45, "r²SCAN": 2.45, "rev-vdW-DF2": 2.42, "PBE0-D3(BJ)": 2.33}], "agreement": {"margin": 0.1, "all methods": {"on_each_member's_sign": {"agree": 2, "disagree": 0}, "on_each_pair's_order": {"agree": 0, "disagree": 0, "too_close_to_tell": 1}}, "r²SCAN against r²SCAN+rVV10": {"on_each_member's_sign": {"agree": 2, "disagree": 0}, "on_each_pair's_order": {"agree": 0, "disagree": 0, "too_close_to_tell": 1}, "mean_difference": 0.005, "mean_absolute_difference_as_percent_of_the_mean_size": 0.2, "mean_absolute_difference_in_changes_between_members_as_percent_of_their_mean_size": null}, "rev-vdW-DF2 against r²SCAN+rVV10": {"on_each_member's_sign": {"agree": 2, "disagree": 0}, "on_each_pair's_order": {"agree": 0, "disagree": 0, "too_close_to_tell": 1}, "mean_difference": -0.065, "mean_absolute_difference_as_percent_of_the_mean_size": 2.6, "mean_absolute_difference_in_changes_between_members_as_percent_of_their_mean_size": null}, "PBE0-D3(BJ) against r²SCAN+rVV10": {"on_each_member's_sign": {"agree": 2, "disagree": 0}, "on_each_pair's_order": {"agree": 0, "disagree": 0, "too_close_to_tell": 1}, "mean_difference": -0.06, "mean_absolute_difference_as_percent_of_the_mean_size": 2.4, "mean_absolute_difference_in_changes_between_members_as_percent_of_their_mean_size": null}}}, {"quantity": "a typical energy of reaction, in eV", "methods_and_checks": ["Plane-wave PAW DFT in VASP 6.6.1, at Γ, in periodic amorphous cells with no surface, which a learned potential quenched or annealed and DFT relaxed. The learned potential PET-MAD searched the bonds, and r²SCAN+rVV10 repeated a few. The other methods are single points at its structures. A molecule H–Y splits across a bond M–X, to give M–Y and X–H. It reacts, with no second one to help it, and energies have no zero-point term. A top is a path's highest saddle, and its barrier counts from the lowest minimum found before it, inside the film. A lowest value is among the few bonds that DFT repeated, and a typical one is a mean over about three near the potential's median. Energies over the free gas include the strain of making room in a cell of fixed volume, which a surface would spare, and which can outweigh the bonds' own energies in a dense film or for a large molecule. At a metal, Y usually ends among several cations, of which M is only one and needn't be the nearest, so a film's different bonds can give much the same products. In a silicate X may have no second Si, so that the reaction there cuts no bridge between two Si. These reactions missed our thin check against measurements: the lowest energies of reaction were about 1.1 eV (530%) too low, the measured ones lay between our lowest and typical ones, and one of three orders was wrong. In small molecules all four functionals put such tops about 0.2 eV (15%) under CCSD(T)'s, so their agreement doesn't bound the error. A typical value is also unsure by about 0.2 eV (11 to 27%), from the choice of bonds. In films with a metal, a harder search moved values by up to 0.4 eV (about half their size), and a large molecule's typical ones by far more."], "members": [{"member": "Hf–N", "note": "It's over 3 bonds. M and X stay bonded at 2 of them. With the final settings the products lie 0.03 eV under the top, so they would hardly last, and this top doesn't count as the lowest. A doubt at one of them: With the gas taken from the path's start, the film relaxes to a form 0.27 eV over its first, so energies over the bare film may be too high by as much, and the barrier off by as much.", "r²SCAN+rVV10": 1.69, "r²SCAN": 1.81, "rev-vdW-DF2": 1.78, "PBE0-D3(BJ)": 1.54}, {"member": "Hf–O", "note": "It's over 3 bonds. M and X stay bonded at 3 of them.", "r²SCAN+rVV10": 1.41, "r²SCAN": 1.54, "rev-vdW-DF2": 1.47, "PBE0-D3(BJ)": 1.27}, {"member": "Si–N", "note": "It's over 3 bonds. The potential found a path of this reaction's own at only 15 of 24 random bonds. M and X stay bonded at 3 of them.", "r²SCAN+rVV10": 1.33, "r²SCAN": 1.47, "rev-vdW-DF2": 1.24, "PBE0-D3(BJ)": 1.26}, {"member": "Si–O", "note": "It's over 3 bonds. M and X stay bonded at 2 of them.", "r²SCAN+rVV10": 1.61, "r²SCAN": 1.76, "rev-vdW-DF2": 1.6, "PBE0-D3(BJ)": 1.54}], "agreement": {"margin": 0.1, "all methods": {"on_each_member's_sign": {"agree": 4, "disagree": 0}, "on_each_pair's_order": {"agree": 4, "disagree": 0, "too_close_to_tell": 2}}, "r²SCAN against r²SCAN+rVV10": {"on_each_member's_sign": {"agree": 4, "disagree": 0}, "on_each_pair's_order": {"agree": 4, "disagree": 0, "too_close_to_tell": 2}, "mean_difference": 0.135, "mean_absolute_difference_as_percent_of_the_mean_size": 8.9, "mean_absolute_difference_in_changes_between_members_as_percent_of_their_mean_size": 7.8}, "rev-vdW-DF2 against r²SCAN+rVV10": {"on_each_member's_sign": {"agree": 4, "disagree": 0}, "on_each_pair's_order": {"agree": 4, "disagree": 0, "too_close_to_tell": 2}, "mean_difference": 0.0125, "mean_absolute_difference_as_percent_of_the_mean_size": 4.1, "mean_absolute_difference_in_changes_between_members_as_percent_of_their_mean_size": 47.7}, "PBE0-D3(BJ) against r²SCAN+rVV10": {"on_each_member's_sign": {"agree": 4, "disagree": 0}, "on_each_pair's_order": {"agree": 4, "disagree": 0, "too_close_to_tell": 2}, "mean_difference": -0.107, "mean_absolute_difference_as_percent_of_the_mean_size": 7.1, "mean_absolute_difference_in_changes_between_members_as_percent_of_their_mean_size": 24.2}}}]}